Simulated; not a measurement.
{"formula": "FrTl2Cl3", "space_group": "I4/mmm", "property": "relaxed structure and formation energy", "method": {"name": "r²SCAN+rVV10", "program": "our DFT code", "known_error": "On compounds with a large volume per atom in our tests, it missed measured formation enthalpies by 0.06 eV per atom and volumes by 1.7% on average."}, "notes": ["A learned potential took the relaxation's first steps, and DFT finished it. No distortion of lower symmetry was looked for, except any that an order of spins or orbitals brings, so the crystal may be unstable against one.", "The values with spin–orbit coupling rest on a further run, with no atom moved. All the others leave it out. In our tests on six compounds, our DFT code and VASP differed by 0.01 eV per atom on average in the coupling's effect on the formation energy.", "The hull is built from a list of measured and predicted phases of these elements, in the same method. Most of those were relaxed by a learned potential and then loosely by DFT, which in a few left the potential's cell as it was.", "A label such as Cl1 counts that element's sites, in the structure's order.", "The formation energy is relative to bcc Fr (a calculated form, as the solid has never been made), hcp Tl and Cl₂ molecules.", "Our list of phases has no other structure of this formula, so none was compared.", "Nearly all the compounds of Fr from which the hull is built are copies of like elements' compounds, so a missing competing phase is likelier than usual.", "Francium has no stable isotope, so this crystal is radioactive.", "Without spin–orbit coupling, the gap in r²SCAN+rVV10 of a halide of Tl or Pb is typically about 10% too narrow.", "With spin–orbit coupling a gap in r²SCAN+rVV10 is usually too narrow, so it needn't be nearer the real one than the gap without."], "structure": {"cell": {"a": 4.709, "c": 19.693}, "sites": [["Fr", "2a", 0, 0, 0], ["Tl", "4e", 0, 0, 0.3314], ["Cl", "2b", 0, 0, 0.5], ["Cl", "4e", 0, 0, 0.1774]], "relaxed_in": "r²SCAN+rVV10", "before_relaxation": {"source": "a guess, made by putting other elements into another crystal's structure, with its cell estimated from like compounds, by learned potentials and a fit to DFT's volumes", "space_group": "I4/mmm", "cell": {"a": 4.758, "c": 19.893}, "sites": [["Fr", "2a", 0, 0, 0], ["Tl", "4e", 0, 0, 0.3316], ["Cl", "2b", 0, 0, 0.5], ["Cl", "4e", 0, 0, 0.1752]]}}, "values": {"formation_energy_eV_per_atom": -1.493, "energy_above_hull_meV_per_atom": 72, "band_gap_eV": 3.4, "gap_is_direct": true, "least_direct_gap_eV": 3.4, "density_g_per_cm3": 5.61, "volume_Å3_per_atom": 36.4, "magnetic_order": "none", "formation_energy_with_spin_orbit_eV_per_atom": -1.434, "band_gap_with_spin_orbit_eV": 3.13, "least_direct_gap_with_spin_orbit_eV": 3.13, "dimensions_of_bonding": 3, "is_polar": false, "nearest_neighbours_Å": {"Tl–Cl": 3.03, "Fr–Cl": 3.33}, "neighbours": {"Fr": "6 Cl (4 at 3.33 and 2 at 3.49 Å) [FrCl₆ octahedron]", "Tl": "6 Cl (1 at 3.03, 1 at 3.32 and 4 at 3.33 Å) [TlCl₆ octahedron, angles 87 to 93°]", "Cl1": "2 Tl at 3.32 Å and 4 Fr at 3.33 Å", "Cl2": "5 Tl (1 at 3.03 and 4 at 3.33 Å) and 1 Fr at 3.49 Å"}, "lowest_mixture_of_other_formulas": [{"formula": "TlCl", "space_group": "Pm-3m", "share_of_atoms": 0.667, "formation_energy_eV_per_atom": -1.214, "structure_is_from": "the Materials Project"}, {"formula": "FrCl", "space_group": "Pm-3m", "share_of_atoms": 0.333, "formation_energy_eV_per_atom": -2.266, "structure_is_by_analogy": true}], "energy_above_that_mixture_meV_per_atom": 72}, "notes_on_the_results": {"notes": ["Through its 6 Cl, Tl shares edges with 8 Tl, and corners with 5 Tl (Tl–Cl–Tl 174 to 180°). That count leaves out Fr.", "The relaxed crystal is itself among the listed phases, one built by analogy with a form of CsTl₂Cl₃.", "No moments survive from a start with parallel spins.", "The band gap is direct, at a point near k = (0.49, 0, 0). Here k is in the reciprocal axes of the conventional cell."]}, "run_times": {"relaxation_and_ground_state": ["The learned potential PET-MAD, first guess at the structure, which DFT may not use (6 atoms): 9 s on 4 vCPUs (AMD EPYC).", "Our DFT code, r²SCAN+rVV10 single point, 2 runs (6 atoms): 20 s (25 k-points) and 44 s (75 k-points, spin-polarised) on 4 vCPUs (Intel Xeon).", "Our DFT code, r²SCAN+rVV10 relaxation (6 atoms, 75 k-points, 7 steps): 1.8 min on 4 vCPUs (Intel Xeon).", "Our DFT code, r²SCAN+rVV10 relaxation (6 atoms, 243 k-points, 2 steps): 9 s on 16 vCPUs (AMD EPYC).", "Our DFT code, r²SCAN+rVV10 single point with band energies, 3 runs (6 atoms, 75 k-points): from 22 s (bands at 19 k-points) to 24 s (bands at 50 k-points) on 4 vCPUs (Intel Xeon), summing to 68 s.", "Our DFT code, r²SCAN+rVV10+SOC single point with band energies (6 atoms, 25 k-points, bands at 10 k-points): 54 s on 4 vCPUs (Intel Xeon).", "Our DFT code, r²SCAN+rVV10+SOC single point with band energies (6 atoms, 25 k-points, with a search for the band edges over many further k-points): 82 s on 16 vCPUs (Intel Xeon).", "Together these used 45 vCPU-minutes."]}}